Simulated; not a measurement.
{"formula": "KGeH3", "space_group": "P2_1/m", "property": "effective masses", "method": {"name": "r²SCAN without spin–orbit coupling or phonons, as the bare bands' conductivity masses, averaged over each edge's carriers at 300 K", "program": "The DFT code and BoltzTraP2 26.3.1", "known_error": "In our tests against HSE06 with spin–orbit coupling, r²SCAN's mean masses were 8% off for the electrons of 12 semiconductors and 13% off for the holes of nine, which were mostly too light."}, "notes": ["A carrier's mass is the harmonic mean over directions.", "The distance to the next band is the least at one k-point, among the states within 0.1 eV of the edge.", "Coordinates of k are in the reciprocal axes of the conventional cell.", "The remaining notes are on the crystal's structure and ground state.", "The gap in r²SCAN is typically 20 to 30% too narrow, by our tests."], "structure": {"cell": {"a": 4.789, "b": 5.369, "c": 6.956, "beta": 110.13}, "sites": [["K", "2e", 0.1412, 0.25, 0.2529], ["Ge", "2e", 0.3817, 0.25, 0.8195], ["H", "2e", 0.7221, 0.25, 0.8363], ["H", "4f", 0.3018, 0.0346, 0.649]], "relaxed_in": "r²SCAN", "starting_structure": "a calculated one, made by putting other elements into a structure from the Materials Project or the Crystallography Open Database and relaxing it with the learned potential PET-OMat"}, "values": {"electron_mass_mₑ": 0.62, "electron_masses_by_direction_mₑ": {"normal to the bc plane": 0.38, "along b": 0.68, "along c": 1.4}, "electron_density_of_states_mass_mₑ": 0.72, "effective_density_of_conduction_states_at_300_K_per_cm3": 1.5e+19, "conduction_bottom_at": "zone-boundary point k = (0, 0, 0.5)", "distance_to_the_next_conduction_band_eV": 0.61, "hole_mass_mₑ": 1.3, "hole_masses_by_direction_mₑ": {"along [10−1]": 0.72, "at 21° from [101]": 1.9, "along b": 2.2}, "hole_density_of_states_mass_mₑ": 1.5, "effective_density_of_valence_states_at_300_K_per_cm3": 4.4e+19, "valence_top_at": "Γ", "distance_to_the_next_valence_band_eV": 0.76}, "ground_state": {"method": "r²SCAN", "program": "dft", "energy_above_hull_meV_per_atom": 0, "magnetic_order": "none"}, "run_times": {"this_property": ["r²SCAN single point with band energies (10 atoms, 60 k-points, bands at 103 k-points): 30 s on 4 vCPUs (Intel Xeon).", "r²SCAN single point with band energies, 4 runs (10 atoms, 60 k-points): from 6 s (bands at 259 k-points) to 8 s (bands at 320 k-points) on 16 vCPUs, summing to 28 s.", "BoltzTraP2, band interpolation and Boltzmann transport (10 atoms, 4 bands, 614 irreducible k-points): 6 s on 4 vCPUs (AMD EPYC).", "Together these used 9.9 vCPU-minutes."]}}